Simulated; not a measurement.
{"formula": "AsTeSe2", "space_group": "P1", "property": "infrared spectrum", "method": {"name": "r²SCAN+rVV10, from the harmonic vibrations at Γ and the Born charges, with the response to a field in r²SCAN", "program": "dft", "known_error": "In our tests of r²SCAN on 200 measured infrared and Raman lines of 41 crystals, half of the frequencies were within 1.6% and nine in ten within 7%, soft ones worst, but no intensity was compared with a measurement."}, "notes": ["By symmetry, the optical modes are 21A, seen in both Raman and infrared spectra.", "Only a few kinds of bond are examined in naming a mode's motion, so it may also stretch others.", "The lines are at their harmonic, transverse frequencies. Stability away from Γ wasn't calculated. Intensities are areas, averaged over directions and for a mole of the formula as it's written. A relative one has the largest as 100. Only the main shares of the kinetic energy are given.", "The values leave out spin–orbit coupling.", "The remaining notes are on the crystal's structure and ground state.", "Without spin–orbit coupling, a narrow gap in r²SCAN+rVV10 of a compound of Sb, Te, Hg or Tl can be too wide as well as too narrow."], "caution": "Some of these results are doubtful; see the notes after them.", "structure": {"cell": {"a": 4.731, "b": 6.494, "c": 9.32, "alpha": 83.84, "beta": 103.87, "gamma": 113.53}, "sites": [["As", "1a", 0, 0, 0], ["As", "1a", 0.3457, 0.4919, 0.7896], ["Te", "1a", 0.1882, 0.0903, 0.4046], ["Te", "1a", 0.127, 0.4928, 0.3755], ["Se", "1a", -0.1098, 0.4771, 0.5986], ["Se", "1a", 0.0659, 0.3917, -0.0098], ["Se", "1a", 0.5315, 0.8936, 0.8015], ["Se", "1a", 0.7211, 0.8827, 0.1993]], "relaxed_in": "r²SCAN+rVV10", "starting_structure": "a calculated one from the Alexandria database"}, "values": {"infrared_active_lines": 21, "strongest_line_cm-1": 212, "its_intensity_km_per_mol": 89.3, "total_intensity_km_per_mol": 274, "highest_polar_longitudinal_frequency_cm-1": 272, "lines": [{"frequency_cm-1": 32, "symmetry": "A", "relative_intensity": 0, "raman_active": true, "kinetic_energy": "Se 40%, Te 34%, As 26%"}, {"frequency_cm-1": 39, "symmetry": "A", "relative_intensity": 1, "raman_active": true, "kinetic_energy": "Se 49%, Te 42%"}, {"frequency_cm-1": 42, "symmetry": "A", "relative_intensity": 0, "raman_active": true, "kinetic_energy": "Te 54%, Se 33%"}, {"frequency_cm-1": 51, "symmetry": "A", "relative_intensity": 0, "raman_active": true, "kinetic_energy": "Te 59%, Se 36%"}, {"frequency_cm-1": 56, "symmetry": "A", "relative_intensity": 1, "raman_active": true, "kinetic_energy": "Se 74%, As 17%"}, {"frequency_cm-1": 70, "symmetry": "A", "relative_intensity": 2, "raman_active": true, "kinetic_energy": "Se 42%, As 30%, Te 28%"}, {"frequency_cm-1": 83, "symmetry": "A", "relative_intensity": 3, "raman_active": true, "kinetic_energy": "Se 61%, Te 27%"}, {"frequency_cm-1": 85, "symmetry": "A", "relative_intensity": 1, "raman_active": true, "kinetic_energy": "Se 56%, Te 30%"}, {"frequency_cm-1": 101, "symmetry": "A", "relative_intensity": 2, "raman_active": true, "kinetic_energy": "Se 72%, Te 18%"}, {"frequency_cm-1": 107, "symmetry": "A", "relative_intensity": 7, "raman_active": true, "kinetic_energy": "Se 62%, As 27%"}, {"frequency_cm-1": 110, "symmetry": "A", "relative_intensity": 0, "raman_active": true, "kinetic_energy": "Se 60%, As 31%"}, {"frequency_cm-1": 112, "symmetry": "A", "relative_intensity": 0, "raman_active": true, "kinetic_energy": "Se 61%, As 32%"}, {"frequency_cm-1": 176, "symmetry": "A", "relative_intensity": 3, "raman_active": true, "kinetic_energy": "Te 98%"}, {"frequency_cm-1": 204, "symmetry": "A", "relative_intensity": 85, "raman_active": true, "kinetic_energy": "Se 59%, Te 24%, As 17%", "motion": "stretches Te–Se"}, {"frequency_cm-1": 210, "symmetry": "A", "relative_intensity": 16, "raman_active": true, "kinetic_energy": "Se 65%, Te 32%", "motion": "stretches Te–Se"}, {"frequency_cm-1": 212, "symmetry": "A", "relative_intensity": 100, "raman_active": true, "kinetic_energy": "Se 50%, As 46%", "motion": "stretches As–Se"}, {"frequency_cm-1": 235, "symmetry": "A", "relative_intensity": 38, "raman_active": true, "kinetic_energy": "Se 53%, As 40%", "motion": "stretches As–Se"}, {"frequency_cm-1": 245, "symmetry": "A", "relative_intensity": 8, "raman_active": true, "kinetic_energy": "Se 51%, As 48%", "motion": "stretches As–Se"}, {"frequency_cm-1": 250, "symmetry": "A", "relative_intensity": 0, "raman_active": true, "kinetic_energy": "As 52%, Se 47%", "motion": "stretches As–Se"}, {"frequency_cm-1": 256, "symmetry": "A", "relative_intensity": 10, "raman_active": true, "kinetic_energy": "Se 51%, As 49%", "motion": "stretches As–Se"}, {"frequency_cm-1": 270, "symmetry": "A", "relative_intensity": 25, "raman_active": true, "kinetic_energy": "As 56%, Se 44%", "motion": "stretches As–Se"}]}, "ground_state": {"method": "r²SCAN+rVV10", "program": "dft", "energy_above_hull_meV_per_atom": 67, "magnetic_order": "none"}, "notes_on_the_results": {"notes": ["The second strongest line, at 204 cm⁻¹, is 85% as strong as the strongest, so a small error could make them change places.", "The Born charges, as means over directions and each element's atoms, are 1.67 for As, 0.63 for Te and −1.15 for Se. A line's dipole needn't follow from the mean Born charges, since their principal values run from 0.97 to 2.34 for As, from −0.15 to 1.86 for Te and from −2.23 to −0.41 for Se.", "The remaining notes are on the crystal's structure and ground state.", "The crystal's relaxation moved far from the starting structure."]}, "run_times": {"this_property": ["r²SCAN+rVV10 finite-difference Γ-point phonons with their ground state (8 atoms, 105 k-points): 5.0 min on 16 vCPUs (AMD EPYC).", "r²SCAN DFPT permittivity and Born charges with their ground state (8 atoms, 105 k-points, further k-points of its own for the field's response): 82 s on 16 vCPUs (AMD EPYC).", "Together these used 1.7 vCPU-hours."]}}